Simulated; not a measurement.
{"formula": "Pd4Cu7Au", "space_group": "P-3m1", "property": "Mössbauer parameters", "of": {"nucleus": "197Au"}, "method": {"name": "r²SCAN", "program": "dft", "known_error": "Those of linear gold(I) were 11 to 38% too small, and those of square-planar gold(III) up to 1.9 mm/s off, most of all where the measured one is near zero."}, "notes": ["Spin–orbit coupling is left out, which can move the gradients at and beside Au. In our tests it moved some heavy elements' by next to nothing, and Bi's in Bi₂Se₃ by over half."], "values": {"sites": {"Au": {"isomer_shift_mm_per_s": null, "quadrupole_splitting_mm_per_s": 0.17, "Vzz_1e21_V_per_m2": 1.61, "asymmetry": 0, "Vzz_axis": "along c (towards a neighbouring Cu)"}}}, "structure": {"cell": {"a": 4.198, "c": 10.365}, "sites": [["Pd", "2d", "1/3", "2/3", 0.0769], ["Pd", "2d", "1/3", "2/3", 0.3347], ["Cu", "1a", 0, 0, 0], ["Cu", "2c", 0, 0, 0.2371], ["Cu", "2d", "1/3", "2/3", 0.5886], ["Cu", "2d", "1/3", "2/3", 0.8247], ["Au", "1b", 0, 0, 0.5]], "relaxed_in": "r²SCAN", "starting_structure": "a calculated one from the Alexandria database"}, "ground_state": {"method": "r²SCAN", "program": "dft", "energy_above_hull_meV_per_atom": 43, "magnetic_order": "none"}, "notes_on_the_results": {"notes": ["The parameters are for atoms at rest. Velocities are for the γ ray of 77.3 keV. The splitting has the sign of eQVzz, for the ground level's tabulated quadrupole moment Q of +547 mb (Stone, IAEA, INDC(NDS)-0833, 2021).", "At Au the isomer shift comes out as +1.75 mm/s.", "By Löwdin's projections in the DFT code, Au's d orbitals hold 9.75 electrons, and dxy + dx²−y² − (dxz + dyz)/2 − dz² is −0.01, with z along the axis of Vzz. These counts move charge from anions to cations, so they compare only between sites with like neighbours, and to about 0.03 electron. A positive imbalance makes Vzz more positive, but uneven p orbitals, which aren't counted, often outweigh it.", "The isomer shift is against a source in Pt, from the density at the nucleus by a straight line that is fitted to the measured shifts of 12 sites. It misses those by nearly a fifth of their range, so the shift isn't given as a value."]}, "run_times": {"this_property": ["r²SCAN single point with electric field gradients (12 atoms, 1,125 k-points): 1.9 min on 4 vCPUs (Intel Xeon).", "r²SCAN single point with electric field gradients on a coarser k-mesh as a check (12 atoms, 576 k-points): 30 s on 4 vCPUs (Intel Xeon).", "r²SCAN single point (12 atoms, 576 k-points): 39 s on 4 vCPUs (AMD EPYC).", "Together these used 12 vCPU-minutes."]}}